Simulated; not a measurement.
{"property": "binding of a point defect to a dislocation", "host": "GaP", "host_structure": "zinc-blende", "dislocation": "Lomer edge dislocation", "burgers_vector": "1/2⟨110⟩, 3.86 Å long", "line": "⟨110⟩", "glide_plane": "{001}", "core": "P core", "form": "5/7 ring (rings as seen along the line)", "defect": "Cr in place of Ga", "series": ["Substitutes for Ga, and its vacancy, at the Lomer edge dislocation (P core) in GaP, by defect", "Cr in place of Ga at the dislocations of GaP, by dislocation"], "definition": "The defect's energy in the perfect crystal less that at its best place found at the core, each over the same cell without it, so that a positive value means attraction. The defect is defined by the atoms added and removed, and may take any shape. The main value has the Fermi level at the middle of each method's own gap, and on each side the charge that HSE06 makes stable there, among those found. The cores' own bands keep their filling.", "cell": "A periodic cell of 560 atoms, 15.4 Å long along the line, has two straight dislocations of opposite sign. Each lies 19 Å from the nearest other, and the cell was strained to cancel its mean stress, except along the line. The two cores are chemically unlike, and can carry opposite charges, which shifts each one's electrostatic potential. One dislocation takes the defect.", "method": "Plane-wave PAW DFT in our DFT code, at 0 K, with no vibrations or spin–orbit coupling. Every run has a cutoff of 330 eV (the middle of its fade, and below the program's default for many elements) and Gaussian smearing of 0.01 eV. r²SCAN relaxed the structures, at its own lattice. The values in HSE06 and a dielectric-dependent r²SCAN hybrid (10.7% exact exchange, which is 1/ε∞ in r²SCAN) are single points on those. Each supercell's energy follows our DFT code's search for lower electronic states, magnetic ones included. The reference is a perfect supercell of 576 atoms with the same length along the line. Forces are under 0.02 eV/Å, at the k-point (¼, ¼, ¼). Charged cells have Kumagai and Oba's correction, with r²SCAN's static permittivity (a mean of 11.4), and the two cells are aligned by the potential at the atoms farthest from the cores. A charge counts only where our own test finds its carriers bound to the defect, and not spread through the cell or along a core. A carrier that only a hybrid's own relaxation would trap is missed.", "search": "At the core the learned potential PET-OMat made 56 relaxations, from unlike sites and from random leaps. At each charge of the main search another learned potential relaxed 36 starts. DFT relaxed 15 structures: the lowest of those and some sites picked for their strain or bonding, and at other charges its own lowest and some with a bond opened. The perfect crystal was searched likewise, with 4 in DFT.", "known_errors": "This kind of calculation missed its small check against measurements. In Si, r²SCAN binds neutral O 44% and neutral B 90% more strongly than measured, and neutral Au 53% more weakly, though measurements average over sites. A weaker check of sites, mostly against images of nitride alloys, passed with 9 of 10: in eight cases in GaN, AlN and diamond (four from one experiment) r²SCAN puts the solute on the observed side of the core, as its size alone would, and in GaN it picks the dislocation that gathers more Al, but not the one that gathers more Mg. Binding energies in other hosts, and the charge levels, are unchecked. In 15 repeats, a cell with 1.8 times the atoms changed r²SCAN's binding by 0.025 eV (3%) on average, and by up to 0.08 eV (20%) for a charged dopant in GaAs. In 5, a longer line changed it by 0.016 eV (1%) on average. In 29 random cases, two searches from different seeds, one twice as wide and neither with exchanges of atoms, gave main values within 0.05 eV in 25. For a vacancy and an interstitial in SiC they differed by 0.6 and 0.7 eV (19 and 66%). In 6 cases the energy at some charge differed by over 0.1 eV, so the other charges and the levels are less sure. On 67 bindings in 14 semiconductors, r²SCAN in VASP differed by 0.024 eV (2%) on average, and at most by 0.18 eV (43%), for Cu in InP. That leaves out five in which VASP ended in another spin state, and those in which it gave no value. In 58 tests of r²SCAN, PBEsol and RPBE on small cells, these settings gave forces within 0.5% of those at 600 eV with the default cores.", "doubts": ["A charged defect's binding here includes the electrostatic potential of a charged line, which depends on the distance to the other core, and in a real crystal on its screening.", "Some of these results are doubtful; see the notes after them."], "charge": {"at_the_core": -1, "in_the_perfect_crystal": -1}, "binding_energy_eV": {"r²SCAN": 1.21, "HSE06": 1.29, "dielectric-dependent r²SCAN hybrid": 1.31}, "second_code": {"about": "r²SCAN single points on the same structures and k-points, in VASP at 520 eV with its own PAW files and from the same starting moments, whose total was held during a warm-up in PBEsol, with the charge −1 on both sides.", "binding_eV": {"VASP": 1.21, "our DFT code": 1.21}}, "by_charge": {"+1": {"r²SCAN at the core": "leaves holes in a band", "r²SCAN in the perfect crystal": "4 P at 2.31–2.32 Å, 2.0 μB"}, "0": {"r²SCAN at the core": "4 P at 2.29–2.41 Å, 3.0 μB", "r²SCAN in the perfect crystal": "4 P at 2.35–2.36 Å, 3.0 μB", "binding_eV": {"HSE06": 0.7}}, "−1": {"r²SCAN at the core": "4 P at 2.44–2.59 Å, 4.0 μB", "r²SCAN in the perfect crystal": "4 P at 2.37–2.38 Å, 4.0 μB", "binding_eV": {"r²SCAN": 1.21, "HSE06": 1.29}}, "−2": {"r²SCAN at the core": "4 P at 2.47–2.53 Å, 5.0 μB", "r²SCAN in the perfect crystal": "4 P at 2.38 Å, 5.0 μB", "binding_eV": {"r²SCAN": 1.89, "HSE06": 1.94}}}, "charge_levels": {"about": "Transitions between the charges that count, in eV above the perfect crystal's valence edge, so with no shallow, hydrogen-like ones. HSE06 has only the charges that r²SCAN makes stable, or nearly so, in or near its gap, at the core or in the crystal. The core's are given only within the window in which the clean core stays neutral, as judged by the clean array's bands and by opening a bond to trap two carriers.", "r²SCAN": {"crystal's_gap": 1.85, "in_the_perfect_crystal": {"+1/0": 0.34, "0/−1": 0.94, "−1/−2": 1.6}, "window": [0.34, 1.14], "at_the_core": {"0/−1": 0.38, "−1/−2": 0.92}, "binding_eV_with_the_Fermi_level_at_the_window's_ends": [0.65, 1.43]}, "HSE06": {"crystal's_gap": 2.23, "in_the_perfect_crystal": {"+1/0": 0.27, "0/−1": 0.97, "−1/−2": 1.95}, "window": [0.37, 1.59], "at_the_core": {"−1/−2": 1.3}, "binding_eV_with_the_Fermi_level_at_the_window's_ends": [0.7, 1.58]}}, "by_place": {"about": "r²SCAN's binding at each unlike place that it relaxed, with the charge 0 there and in the perfect crystal. It leaves out 1 where the defect didn't hold that charge or the other dislocation changed, which may be lower. ", "columns": ["x from the core's middle (Å)", "y", "the clean site's volume (% over the crystal's)", "nearest atoms", "binding (eV)"], "rows": [[-5.3, 1.8, 0.0, "4 P at 2.29–2.41 Å", 0.65], [2.7, -0.8, 7.6, "4 P at 2.34–2.50 Å", 0.52], [-1.9, 2.1, -6.3, "4 P at 2.28–2.38 Å", 0.41], [0.0, 4.9, -8.8, "4 P at 2.26–2.28 Å", 0.2], [9.6, 7.3, 0.0, "4 P at 2.33–2.38 Å", 0.2, "between the dislocations"]]}, "structures_in_r²SCAN": {"about": "Of the main states. Atoms are given in Å from the guest, with z along the line, and at the core y normal to {001}. The crystal's nearest neighbours are 2.36 Å apart. A Löwdin charge depends on its basis, and suits only a comparison of the two places.", "clean_core": {"period_ang": 3.86, "in_7.71_ang_of_line": {"rings_of_3_4_5_or_7_atoms": {"5": 4, "7": 4}, "atoms_without_their_four_usual_neighbours": {"P bonded to 3 Ga and 1 P": 4}}, "shortest_and_longest_bonds_ang": {"Ga–P": [2.26, 2.55], "P–P": [2.24, 2.24]}, "least_and_greatest_bond_angle_deg": [94, 128]}, "at_the_core": {"ang_from_the_core's_middle": 3.4, "side": "away from the extra half-plane (stretched)", "clean_site's_Voronoi_volume_percent_over_the_crystal's": 18.0, "clean_site's_neighbours": {"P": 4}, "electron's_potential_energy_at_the_clean_site_over_the_far_atoms'_eV": -0.71, "nearest_atoms": "4 P at 2.44–2.59 Å", "ang_off_its_site": 0.11, "host_atoms_that_moved_over_0.3_bonds": 0, "Lowdin_charge_e": 0.89, "moment_added_to_the_cell_muB": 4.0, "guest's_Hirshfeld_moment_muB": 3.68, "charge_correction_eV": 0.06, "atoms": ["Cr 0.00 0.00 0.00", "P 0.00 -1.58 1.85", "P 0.00 -1.58 -1.86", "P 2.28 1.22 0.00", "P -2.28 1.22 0.00", "Ga 0.00 -0.14 3.79", "Ga 0.00 -0.14 -3.79", "Ga 1.95 -3.01 -1.93", "Ga 1.95 -3.01 1.93", "Ga -1.95 -3.01 1.93", "Ga -1.95 -3.01 -1.93", "Ga 2.62 2.55 -1.90", "Ga 2.62 2.55 1.90", "Ga -2.63 2.55 1.90", "Ga -2.63 2.55 -1.90", "Ga 4.15 -0.22 0.00", "Ga -4.15 -0.22 0.00"]}, "in_the_perfect_crystal": {"nearest_atoms": "4 P at 2.37–2.38 Å", "ang_off_its_site": 0.07, "host_atoms_that_moved_over_0.3_bonds": 0, "Lowdin_charge_e": 0.86, "moment_added_to_the_cell_muB": 4.0, "guest's_Hirshfeld_moment_muB": 3.41, "charge_correction_eV": 0.06, "atoms": ["Cr 0.00 0.00 0.00", "P 1.12 -0.79 -1.93", "P 0.05 2.38 -0.10", "P 1.20 -0.85 1.88", "P -2.23 -0.84 -0.10", "Ga -1.06 3.12 1.83", "Ga 0.06 -0.05 3.77", "Ga -3.30 -0.04 1.83", "Ga -2.22 -3.17 -0.06", "Ga 2.25 3.15 -0.06", "Ga 3.37 -0.04 1.90", "Ga -3.33 -0.04 -1.98", "Ga 1.14 -3.14 -1.97", "Ga 1.16 -3.17 1.90", "Ga 0.04 -0.03 -3.88", "Ga -1.08 3.15 -1.98", "Ga 3.34 -0.03 -1.97"]}}, "notes_on_the_results": {"doubts": ["Our DFT code warned of reoriented_spins in r²SCAN.", "So whatever happens over about 5 Å from a core may owe more to the cell than to a lone dislocation."]}, "run_times": ["r²SCAN relaxation of the host alone in the dipole's cell, with a search for lower electronic states, in our DFT code (560 atoms): 37 s on one H200.", "a search of a defect's sites and shapes, with the learned potential PET-OMat, 2 runs (560 to 576 atoms): 117 to 190 s each on 16 vCPUs (AMD EPYC, Intel Xeon).", "r²SCAN relaxation of the defect in the dipole's cell, with a search for lower electronic states, in our DFT code, 15 runs (560 atoms): 72 to 170 s each on one H100.", "relaxations with a learned potential, and not DFT, 8 runs (560 to 576 atoms): 4 to 7 s each on one shared H100.", "HSE06 single point of the defect in the dipole's cell, with a search for lower electronic states, in our DFT code, 3 runs (560 atoms): 232 to 398 s each on one H100.", "HSE06 single point of the host alone in the dipole's cell, with a search for lower electronic states, in our DFT code (560 atoms): 84 s on one H200.", "r²SCAN relaxation of carriers that the clean core traps, in the dipole's cell, with a search for lower electronic states, in our DFT code, 2 runs (560 atoms): 68 to 69 s each on one H200.", "dielectric-dependent r²SCAN hybrid single point of the defect in the dipole's cell, with a search for lower electronic states, in our DFT code (560 atoms): 459 s on one H100.", "dielectric-dependent r²SCAN hybrid single point of the host alone in the dipole's cell, with a search for lower electronic states, in our DFT code (560 atoms): 104 s on one H200.", "r²SCAN relaxation of the host alone in the perfect supercell, with a search for lower electronic states, in our DFT code (576 atoms): 35 s on one H200.", "r²SCAN relaxation of the defect in the perfect supercell, with a search for lower electronic states, in our DFT code, 4 runs (576 atoms): 72 to 175 s each on one H100.", "HSE06 single point of the defect in the perfect supercell, with a search for lower electronic states, in our DFT code, 4 runs (576 atoms): 129 to 515 s each on one H100.", "HSE06 single point of the host alone in the perfect supercell, with a search for lower electronic states, in our DFT code (576 atoms): 79 s on one H200.", "dielectric-dependent r²SCAN hybrid single point of the defect in the perfect supercell, with a search for lower electronic states, in our DFT code (576 atoms): 439 s on one H100.", "dielectric-dependent r²SCAN hybrid single point of the host alone in the perfect supercell, with a search for lower electronic states, in our DFT code (576 atoms): 112 s on one H200."]}